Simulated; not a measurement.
{"formula": "LaBTeO5", "space_group": "Pbca", "property": "effective masses", "method": {"name": "r²SCAN without spin–orbit coupling or phonons, as the bare bands' conductivity masses, averaged over each edge's carriers at 300 K", "program": "The DFT code and BoltzTraP2 26.3.1", "known_error": "We have no test on bands as narrow as its holes', whose masses depend strongly on the functional, and whose real carriers often hop as small polarons, while in our tests the electrons' masses of 12 semiconductors were 8% off HSE06's."}, "notes": ["A carrier's mass is the harmonic mean over directions.", "The distance to the next band is the least at one k-point, among the states within 0.1 eV of the edge.", "Spin–orbit coupling on its heavy atoms can change the masses markedly.", "Coordinates of k are in the reciprocal axes of the conventional cell.", "The remaining notes are on the crystal's structure and ground state.", "The gap in r²SCAN is typically 20 to 30% too narrow, by our tests."], "caution": "Some of these results are doubtful; see the notes after them.", "structure": {"cell": {"a": 6.984, "b": 11.632, "c": 10.807}, "sites": [["La", "8c", 0.0294, 0.1769, 0.0102], ["B", "8c", 0.2363, 0.2307, 0.246], ["Te", "8c", 0.0863, 0.5041, 0.8599], ["O", "8c", 0.0261, 0.6047, 0.0291], ["O", "8c", 0.14, 0.1245, 0.2319], ["O", "8c", 0.1623, 0.5055, 0.4179], ["O", "8c", 0.2188, 0.7318, 0.8616], ["O", "8c", 0.2331, 0.709, 0.6402]], "relaxed_in": "r²SCAN", "starting_structure": "a calculated one from the Open Quantum Materials Database"}, "values": {"electron_mass_mₑ": 2.2, "electron_masses_by_direction_mₑ": {"along a": 1.3, "along c": 3.0, "along b": 4.6}, "electron_density_of_states_mass_mₑ": 3.2, "effective_density_of_conduction_states_at_300_K_per_cm3": 1.4e+20, "conduction_bottom_at": "Γ", "distance_to_the_next_conduction_band_eV": 0.0, "hole_mass_mₑ": 5.9, "hole_masses_by_direction_mₑ": {"along c": 4.0, "along b": 6.3, "along a": 10}, "hole_density_of_states_mass_mₑ": 5.7, "effective_density_of_valence_states_at_300_K_per_cm3": 3.4e+20, "valence_top_at": "Γ", "distance_to_the_next_valence_band_eV": 0.0}, "ground_state": {"method": "r²SCAN", "program": "dft", "energy_above_hull_meV_per_atom": 0, "magnetic_order": "none"}, "notes_on_the_results": {"notes": ["With spin–orbit coupling the conduction bottom is at a point near k = (0, 0.17, 0), so the electrons' masses may differ from these."]}, "run_times": {"this_property": ["r²SCAN single point with band energies, 7 runs (64 atoms, 12 k-points): from 16 s (bands at 1 k-point) to 3.9 min (bands at 320 k-points) on 16 vCPUs (AMD EPYC), summing to 15 min.", "BoltzTraP2, band interpolation and Boltzmann transport (64 atoms, 18 bands, 417 irreducible k-points): 7 s on 4 vCPUs (Intel Xeon).", "Together these used 4.0 vCPU-hours."]}}